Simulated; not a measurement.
{"formula": "ZnB12O14(OH)10", "space_group": "P2_1/c", "property": "the gap in a hybrid that is tuned to an exact condition in this crystal", "method": {"name": "an optimally tuned hybrid, starting from the crystal as relaxed in r²SCAN+rVV10", "program": "Our DFT code; Quantum ESPRESSO 7.5 and the patched development version 8.0dev_s227 for the tuning; Wannier90 4.0.3", "run_in": "an optimally tuned hybrid with spin–orbit coupling", "in_general": "It is a PBE-based variant of Wing et al.'s hybrid (arXiv:2012.03278). Exact exchange has a share 1/ε∞ at long range. At short range it is tuned until removing an electron from a valence Wannier function costs its level's depth. Elements beyond Ni bring spin–orbit coupling. On 16 simple solids' measured cells, ours missed measured gaps by 0.13 eV on average, 0.4 at worst, allowing for omitted zero-point motion. Quantum ESPRESSO gives the energies, Wannier90 the function, pydefect the images' term and our DFT code the bands. Our own scripts find the share and the function's level and spread, and take spin–orbit coupling and off-mesh edges from a simpler hybrid.", "caveats": ["With r²SCAN's permittivity in place of a hybrid's, this version's gaps lay 0.1 eV under the published method's on average in 16 solids, and 0.3 eV under at most."]}, "notes": ["The crystal as relaxed in r²SCAN+rVV10 was calculated, with no atom moved, in a hybrid based on PBE whose share of exact exchange changes smoothly with the distance between electrons, from one value to another, and is half-way at 1.3 Å. That distance, set by a range parameter of 0.2 per bohr, is held fixed. Quantum ESPRESSO and Wannier90 tuned the share, and our DFT code gave the bands.", "This is the gap of a rigid lattice. Zero-point motion narrows MgO's by 0.5 eV and LiF's by 1.2 (Miglio et al., arXiv:2011.12765; Engel et al., arXiv:2205.04265)."], "values": {"band_gap_by_the_optimally_tuned_hybrid_in_eV": 10.29, "excess_of_the_least_direct_gap_over_the_band_gap_by_the_optimally_tuned_hybrid_in_eV": 0, "tuned_share_of_exact_exchange_at_short_range_in_%": 38.5, "spread_of_the_Wannier_function_that_it's_tuned_on_in_Å²": 0.8}, "structure": {"cell": {"a": 11.416, "b": 8.519, "c": 8.615, "beta": 102.65}, "sites": [["Zn", "2a", 0, 0, 0], ["H", "4e", 0.1827, 0.117, 0.3492], ["H", "4e", 0.2093, 0.6421, 0.5066], ["H", "4e", 0.2659, 0.5925, 0.0693], ["H", "4e", 0.3235, 0.2252, 0.7043], ["H", "4e", 0.41, 0.0988, 0.9317], ["B", "4e", 0.0201, 0.247, 0.7511], ["B", "4e", 0.0861, 0.5184, 0.2037], ["B", "4e", 0.1471, 0.2039, 0.557], ["B", "4e", 0.2825, 0.0396, 0.14], ["B", "4e", 0.3512, 0.6011, 0.897], ["B", "4e", 0.4745, 0.5987, 0.7077], ["O", "4e", 0.0106, 0.0775, 0.7678], ["O", "4e", 0.0495, 0.2133, 0.1], ["O", "4e", 0.0842, 0.6762, 0.222], ["O", "4e", 0.1309, 0.202, 0.3812], ["O", "4e", 0.1606, 0.455, 0.116], ["O", "4e", 0.1864, 0.5353, 0.5252], ["O", "4e", 0.2653, 0.2142, 0.1194], ["O", "4e", 0.2751, 0.0033, 0.3042], ["O", "4e", 0.3293, 0.6539, 0.0373], ["O", "4e", 0.3985, 0.0006, 0.1103], ["O", "4e", 0.4196, 0.1422, 0.8295], ["O", "4e", 0.4514, 0.8464, 0.3483]], "relaxed_in": "r²SCAN+rVV10", "starting_structure": "a measured one from the Crystallography Open Database"}, "notes_on_the_results": {"notes": ["At long range the share is 40.9%, the inverse of the electronic permittivity, which by perturbation theory in r²SCAN is 2.45, the mean of the principal values 2.36, 2.43 and 2.55.", "The share at short range was tuned on a Wannier function of the topmost isolated valence bands (77 per formula unit). Of the functions nearest to O, which make up 97% of the levels near the valence top, it had the highest mean level in a first trial. Its centre is at O, and its spread is 0.80 Å².", "In exact theory, taking an electron out of the highest filled level costs just that level's depth. A solid's bands are too spread out to show whether a hybrid obeys this, so it is asked of the function. In a cell of 94 atoms, with 0.87 eV added for the hole's periodic images, taking the electron out cost 0.11 eV more than the depth at a share of 36%, and 0.07 eV less than the depth at a share of 40%. A straight line through those gives the tuned share, 38.5%. An error of a tenth in the images' term would move that by 1.9 points.", "Band gap in the tuned hybrid, with spin–orbit coupling: 10.29 eV, direct, at Γ. Without the coupling the band gap is the same. The change that the coupling makes was found on a coarser k-mesh."]}, "run_times": {"this_calculation": ["Our DFT code, r²SCAN DFPT permittivity and Born charges with their ground state (94 atoms, 12 k-points, further k-points of its own for the field's response): 50 s on 16 vCPUs (AMD EPYC).", "pydefect, image-charge correction: 2 s on 4 vCPUs (AMD EPYC).", "Our DFT code, PBE-based global hybrid single point with band energies, 2 runs (94 atoms): 10 min (8 k-points, bands at 4 k-points) and 17 min (6 k-points, bands at 6 k-points) on 32 vCPUs (Intel Xeon).", "Our DFT code, range-separated hybrid single point, 2 runs (94 atoms): 9.2 min (6 k-points) and 12 min (8 k-points) on 32 vCPUs (Intel Xeon).", "Our DFT code, r²SCAN+SOC single point with band energies (94 atoms, 12 k-points, with a search for the band edges over many further k-points): 88 s on 16 vCPUs (Intel Xeon).", "Our DFT code, PBE-based global hybrid+SOC single point with band energies (94 atoms, 6 k-points, bands at 1 k-point): 52 min on 32 vCPUs (Intel Xeon)."]}}